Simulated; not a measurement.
{"formula": "Pd3Ag2Zn", "space_group": "Cmmm", "property": "plasma frequency and Fermi velocity", "method": {"name": "r²SCAN", "program": "The DFT code and BoltzTraP2 26.3.1", "known_error": "In our tests on 28 metals, its plasma frequencies missed the measured ones by 13% in the median and were mostly too high, most of all in the magnets Fe and FeSn, at 1.7 and 2.6 times the measured."}, "notes": ["BoltzTraP2 interpolated the bands from 478 irreducible k-points. The sums over the Fermi surface are at 300 K, without spin–orbit coupling. The plasma frequency is Drude's, unscreened. All electrons are taken to have one mean free path λ, which isn't calculated. Correlations that make electrons heavier are left out."], "structure": {"cell": {"a": 4.349, "b": 13.05, "c": 6.508}, "sites": [["Pd", "4k", 0, 0, 0.2608], ["Pd", "8n", 0, 0.3266, 0.2736], ["Ag", "2b", 0.5, 0, 0], ["Ag", "2c", 0.5, 0, 0.5], ["Ag", "4i", 0, 0.1659, 0], ["Zn", "4j", 0, 0.1608, 0.5]], "relaxed_in": "r²SCAN", "starting_structure": "a calculated one from the Alexandria database"}, "values": {"plasma_frequency_eV": 5.73, "rms_fermi_velocity_1e5_m_per_s": 9.89, "resistivity_times_mean_free_path_1e-16_ohm_m2": 15.6, "lowest_plasma_frequency_eV": 5.52, "highest_plasma_frequency_eV": 5.99, "resistivity_times_mean_free_path_along_best_axis_1e-16_ohm_m2": 14.6, "resistivity_times_mean_free_path_along_worst_axis_1e-16_ohm_m2": 16.4}, "ground_state": {"method": "r²SCAN", "program": "dft", "energy_above_hull_meV_per_atom": 19, "magnetic_order": "none"}, "notes_on_the_results": {"notes": ["The plasma frequency is 5.99 eV along b, 5.67 along a and 5.52 along c, with a root mean square of 5.73. On their own k-mesh, these sums have 0.20 states per eV and atom at the Fermi level.", "The resistivity times λ is 14.6 × 10⁻¹⁶ Ω m² along b, 15.9 along a and 16.4 along c, with a harmonic mean of 15.6."]}, "run_times": {"this_property": ["r²SCAN single point with band energies, 5 runs (12 atoms, 240 k-points): from 14 s (bands at 83 k-points) to 50 s (bands at 320 k-points) on 16 vCPUs, summing to 2.3 min.", "BoltzTraP2, band interpolation and Boltzmann transport, 3 runs (12 atoms, 4 bands): from 8 s (83 irreducible k-points) to 9 s (478 irreducible k-points) on 4 vCPUs (AMD EPYC), summing to 26 s.", "Together these used 38 vCPU-minutes."]}}